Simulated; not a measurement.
{"fragment": "CoCp(CO)2", "formula": "CoC7H5O2", "abbreviations": {"Cp": "cyclopentadienyl, C5H5"}, "face": "Co(0001)", "about": "Part of a network of reactions for the thermal atomic layer deposition of Co on itself. The slab was cut from the crystal at rev-vdW-DF2's lattice (a = 2.478, c = 4.003 Å), and is 6.0 Å thick, with its lowest 50% of atoms held. It's a magnet in rev-vdW-DF2, with up to 1.7 μB on an atom, and the learned potentials that proposed its structures take no spin. In rev-vdW-DF2's tests of this slab with Cl, CO and an adatom, a finer k-mesh than the energies' moved an energy of adsorption by up to 0.02 eV (1.2%), a wider cell (where the site was the same) by 0.01 eV (0.7%), and more held layers by 0.02 eV (0.9%), where the percentages are of those energies' mean size. r²SCAN+rVV10 makes the clean slab a stronger magnet than rev-vdW-DF2 does (1.80 μB an atom against 1.67), and can stand apart on it: counted from CH₄ and H₂, it puts a C atom 0.67 eV higher, against at most 0.13 on the pure metals without spin.", "method": "Plane-wave PAW DFT. rev-vdW-DF2 made the structures and vibrations, from starts that learned potentials proposed, and r²SCAN+rVV10, optB88-vdW and RPBE are single points on those structures. optB88-vdW is close kin to rev-vdW-DF2, so their agreement shows little, and RPBE has no dispersion, so it binds large fragments too weakly. A star marks what is adsorbed. Each fragment is alone in its cell on a clean face, where a film that grows is crowded and rough. Energies are electronic, with no zero-point energy unless they say so. The slab is Co100, with its lowest 50 atoms held, in a cell of 1.33 nm² by 25 Å, with a dipole correction. Its k-mesh is 2×2 shifted for structures and 2×2 shifted for energies, which are extrapolated from a Gaussian smearing of 0.2 eV. Each energy had a search for lower electronic states. rev-vdW-DF2's also tested for a magnet, and the other methods have spin only where it found one. Free molecules and solids were relaxed in rev-vdW-DF2 too, in cells and meshes of their own, and each method has one cutoff for them and the slab. Atoms count as bonded within 1.22 times the sum of their covalent radii plus 0.1 Å, and hollows of different stacking aren't told apart. Wavenumbers are with the slab held still, so by the reduced mass the stretch of a bond to one of its atoms is too low, by up to about half where that atom is much the lighter.", "search": "The learned potential PET-MAD relaxed 112 starts, which were made by bringing the free molecule down onto the face, and as that could put its centre on the slab, 72 more that were docked. It then tried 96 changes to the lowest. Another learned potential relaxed 144 more starts. DFT relaxed 4 of the proposed structures.", "known_errors": ["Against 9 binding energies of H, O and small molecules on Ru, Rh and Ir, derived from measurements, the mean absolute error was 0.33 eV (29% of the mean size) in rev-vdW-DF2, 0.49 (43%) in r²SCAN+rVV10, 0.33 (29%) in optB88-vdW and 0.29 (25%) in RPBE. In rev-vdW-DF2, all of them were too strong. RPBE's error is mostly that of NH₃ and two alkanes, which it binds too weakly or not at all. In rev-vdW-DF2, 7 differences between them of over 0.2 eV (0.61 on average) were 25% off, and 100% had the right sign. So rev-vdW-DF2 missed our pass mark (0.2 eV and 25%, with differences under 50% off and 85% right in sign). Trends between faces are barely tested. No measured case had a halogen, a precursor or a large ligand, or was on Mo or a compound.", "In all 26 whole reactions that were checked against tabulated enthalpies (of metal halides, carbonyls and RuO₄), all four methods put the way from the gaseous precursor to the film too far uphill, by a mean 1.6 to 1.9 eV a molecule (47% to 57% of the mean size). Their spread doesn't show this error, and how it's shared among the steps is unknown.", "A random 75 early fragments were searched again, about three times as hard and from another seed. In rev-vdW-DF2 that found a state over 0.1 eV lower (3% of a mean formation energy) in 6 of them, by at most 0.8 eV. The larger ones among them had had about 50 to 65 starts on PET-MAD, where later ones have 112."], "first_starts_that_became_something_else_on_PET-MAD": {"CoCp(CO)* + CO*": 6, "Co(cyclo[CCHCHCHCH])(CO)2* + H*": 4, "CoH(cyclo[CCHCHCHCH])(CO)2*": 1}, "adsorption_energy_eV": {"reaction": "CoCp(CO)2(g) → CoCp(CO)2*", "rev-vdW-DF2": -2.57, "r²SCAN+rVV10": -2.7, "optB88-vdW": -2.45, "RPBE": -0.46, "range": "2.24 eV, 110% of their mean size (0.25 eV without RPBE)", "signs": "agree"}, "formation_energy_eV": {"reaction": "Co(solid) + 7 CH4(g) + 2 H2O(g) → CoCp(CO)2* + 13.5 H2(g)", "rev-vdW-DF2": 7.18, "r²SCAN+rVV10": 8.52, "optB88-vdW": 7.11, "RPBE": 9.99, "range": "2.88 eV, 35% of their mean size (1.41 eV without RPBE)", "signs": "agree"}, "desorption": {"about": "Whole, by detailed balance with an ideal gas, assuming that every collision sticks with no barrier, on 15 sites a nm². It may react sooner. The adsorbate's atoms vibrate harmonically on a rigid slab, with imaginary modes and those under 50 cm⁻¹ raised to that, which understates the entropy of what is loosely bound.", "°C": [200, 300, 400], "rev-vdW-DF2_zero_point_change_on_adsorbing_eV": -0.05, "free_energy_of_adsorption_at_10_Pa_eV": {"rev-vdW-DF2": [-1.14, -0.83, -0.54], "r²SCAN+rVV10": [-1.27, -0.96, -0.67], "optB88-vdW": [-1.02, -0.71, -0.42]}, "log10_rate_constant_per_s": {"rev-vdW-DF2": [-8.3, -3.6, -0.3], "r²SCAN+rVV10": [-9.7, -4.7, -1.3], "optB88-vdW": [-7.0, -2.5, 0.6], "range": [2.7, 2.2, 1.9]}, "unbound_at_this_structure_or_too_weakly_bound_for_a_rate_in": ["RPBE"]}, "in_rev-vdW-DF2": {"bonded": "Co to 3 Co; C to 3 Co (×2); O to 1 Co (×2)", "bonds_to_the_slab_Å": {"Co1–Co(s)": [2.47, 2.48, 2.62], "C12–Co(s)": [1.98, 2.03, 2.04], "O13–Co(s)": [2.09], "C14–Co(s)": [1.97, 2.04, 2.04], "O15–Co(s)": [2.09]}, "own_bonds_Å": {"Co1–C2": 2.1, "Co1–C4": 2.12, "C2–C4": 1.43, "Co1–C6": 2.1, "C4–C6": 1.43, "Co1–C8": 2.1, "C6–C8": 1.43, "Co1–C10": 2.1, "C2–C10": 1.43, "C8–C10": 1.42, "Co1–C12": 1.88, "C12–O13": 1.25, "Co1–C14": 1.88, "C14–O15": 1.25}, "bader_charge_e": -0.96, "bader_charges_e": {"Co1": 0.56, "C2": -0.1, "C4": -0.11, "C6": -0.1, "C8": -0.08, "C10": -0.08, "C12": 0.34, "O13": -1.07, "C14": 0.34, "O15": -1.07}, "work_function_eV": {"clean": 5.22, "with_it": 4.58}, "d_band_centre_of_the_bonded_atoms_when_clean_eV": -1.39, "moment_of_the_cell_μB": {"clean": 165.6, "with_it": 163.51}, "largest_move_of_a_slab_atom_Å": 0.27, "wavenumbers_cm-1": "56 65 78 114 116 149 158 167 262 268 293 324 330 358 384 406 428 463 564 570 575 808 814 816 834 844 897 911 990 1002 1039 1050 1113 1244 1334 1343 1399 1417 1431 1447 3092 3136 3139 3149 3160", "poses_and_their_eV_above_it_on_the_structures_mesh": [["Co to 3 Co; C to 3 Co (×2); O to 1 Co (×2)", 0.0], ["Co to 3 Co; C to 3 Co (×2); O to 1 Co (×2)", 0.1]], "structure_Å": "Co1 0.00 0.00 2.11; C2 -1.15 1.17 3.42; H3 -2.18 1.46 3.22; C4 0.02 1.90 3.04; H5 0.03 2.88 2.56; C6 1.16 1.14 3.44; H7 2.20 1.40 3.25; C8 0.70 -0.05 4.09; H9 1.33 -0.85 4.47; C10 -0.72 -0.03 4.08; H11 -1.38 -0.81 4.46; C12 1.42 -1.06 1.48; O13 2.37 -1.61 2.07; C14 -1.42 -1.05 1.48; O15 -2.37 -1.60 2.07; Co(s) -1.30 0.28 0.03; Co(s) 0.00 -1.87 0.27; Co(s) 1.31 0.28 0.03; Co(s) 2.54 -1.94 0.02; Co(s) -2.53 -1.95 0.02"}, "doubts": ["Some of these results are doubtful; see the notes after them."], "notes_on_the_results": {"doubts": ["It changes the cell's moment by -2.1 μB in rev-vdW-DF2, but by +0.0 in r²SCAN+rVV10, so their magnetic states may differ."]}, "run_times": ["a search for a fragment's poses with the learned potential PET-MAD (115 atoms): 2,870 s on 16 vCPUs (Intel Xeon).", "relaxations with a learned potential, and not DFT (115 atoms): 50 s on one shared H100.", "rev-vdW-DF2 relaxation of a slab, 5 runs (100 to 115 atoms): 225 to 3,593 s each on 16 vCPUs (AMD EPYC, Intel Xeon).", "rev-vdW-DF2 single point on a slab, with a search for lower electronic states, 3 runs (100 to 115 atoms): 552 to 1,777 s each on 16 vCPUs (Intel Xeon).", "r²SCAN+rVV10 single point on a slab, with a search for lower electronic states, 2 runs (100 to 115 atoms): 662 to 836 s each on 16 vCPUs (AMD EPYC, Intel Xeon).", "optB88-vdW single point on a slab, with a search for lower electronic states, 2 runs (100 to 115 atoms): 289 to 806 s each on 16 vCPUs (AMD EPYC, Intel Xeon).", "RPBE single point on a slab, with a search for lower electronic states, 2 runs (100 to 115 atoms): 297 to 1,143 s each on 16 vCPUs (AMD EPYC, Intel Xeon).", "rev-vdW-DF2 force constants of an adsorbate by finite differences in the DFT code, 3 runs (115 atoms): 3,275 to 4,370 s each on 16 vCPUs (Intel Xeon)."]}